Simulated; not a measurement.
{"formula": "Ge2SiO6", "space_group": "C2/c", "property": "point defect", "of": {"defect": "Sb on Ge's site"}, "method": {"name": "HSE06 supercell at one k-point, with the atoms held where r²SCAN left them after a search in PBEsol, and corrected for its size", "program": "VASP 6.6.1, with our DFT code for the band gap and the permittivities, and pydefect 0.10.1 for the correction"}, "notes": ["Charges from +1 to −1 were calculated, in a supercell of 72 atoms whose images lie 10.6 Å apart. There, at one mean-value k-point, away from Γ, VASP relaxed twelve defect structures with PBEsol, and then, with r²SCAN, the best at each charge that the defect held. A relaxation stops, often at its first step in the second functional, once it is predicted to gain under 4 meV more in the first or 8 meV in the second, and that gain is counted. One that runs out of steps may have up to 50 meV left. The size correction (after Kumagai and Oba) uses a static permittivity of 4.0 to 5.1 by axis.", "Only the nearest neighbours are listed, so longer bonds may be left out.", "The remaining notes are on the crystal's structure and ground state.", "The crystal's structure is within 0.1 Å of space group Ibam.", "The gap in r²SCAN is typically 20 to 30% too narrow, by our tests."], "caution": "Some of these results are doubtful; see the notes after them.", "values": {"host_band_gap_eV": 5.9, "stable_charges": [1, 0, -1], "transition_levels": [{"charges": "+1/0", "above_valence_band_eV": 3.4, "below_conduction_band_eV": 2.5}, {"charges": "0/-1", "above_valence_band_eV": 3.5, "below_conduction_band_eV": 2.4}]}, "structure": {"cell": {"a": 10.689, "b": 11.198, "c": 5.162, "beta": 118.77}, "sites": [["Ge", "8f", 0.2495, 0.0839, 0.378], ["Si", "4e", 0, 0.2509, 0.25], ["O", "8f", 0.0983, 0.3329, 0.537], ["O", "8f", 0.0989, 0.169, 0.1604], ["O", "8f", 0.2485, 0.0496, 0.7076]], "relaxed_in": "r²SCAN", "starting_structure": "a calculated one from the Alexandria database"}, "ground_state": {"method": "r²SCAN", "program": "our DFT code", "energy_above_hull_meV_per_atom": 76, "magnetic_order": "none"}, "notes_on_the_results": {"notes": ["VASP then ran HSE06 on three of the defect's structures and on the perfect cell, with the atoms held. Those are the states that were stable in r²SCAN or might become so, and the hybrid hasn't tested any other charge. The valence-band top is the perfect cell's highest level, moved by r²SCAN's step from its k-point to the true top, and the gap of 5.9 eV is HSE06's by our DFT code.", "As the Fermi level rises through the gap, the defect's charge goes from +1 to 0, then −1. (+1/0) lies 3.40 eV above the valence-band top and 2.50 eV below the conduction-band bottom. (0/−1) lies 3.50 eV above the valence-band top and 2.40 eV below the conduction-band bottom.", "Counting from the valence-band top, the study from r²SCAN's energies, in the same gap, has (+1/0) at 3.24 eV; (0/−1) at 3.47 eV.", "At a charge of +1, it has 4 O at 1.88 Å, where Ge had 4 O at 1.74 Å. At a charge of 0, with one unpaired electron and 85% of the atoms' spin on two O and one Sb, it has 4 O at 1.93 to 2.00 Å, where Ge had 4 O at 1.74 Å, and lies 0.4 Å off the site, and one O atom has moved 0.8 Å off its site. At a charge of −1, it has 4 O at 1.96 to 2.15 Å, where Ge had 4 O at 1.74 Å, and lies 0.5 Å off the site, and one O atom has moved 1.4 Å off its site.", "The charge 0 is stable by only 0.05 eV, which is within this method's error, so it may not be stable at all. HSE06 often makes so wide a gap too narrow, by a few tenths of an eV or, in the widest, by over 2 eV, so levels may lie further from one edge or both than is given, and one just inside the true gap may be missed."], "on_the_method": {"known_error": "Twenty donors' levels were 0.13 eV from measured ones on average, but the eight deeper than 0.1 eV were 0.3 off and the worst 1.2."}}, "run_times": {"this_property": ["Our DFT code, r²SCAN single point, 2 runs (18 atoms): 11 s (45 k-points) and 33 s (144 k-points) on 4 vCPUs (Intel Xeon).", "Our DFT code, HSE06 single point with band energies (18 atoms, 18 k-points, bands at 1 k-point): 44 s on 16 vCPUs (AMD EPYC).", "Our DFT code, r²SCAN single point with band energies (18 atoms, 81 k-points, bands at 4 k-points): 22 s on 4 vCPUs (Intel Xeon Platinum 8488C).", "Our DFT code, r²SCAN DFPT Γ-point phonons, permittivity and Born charges with their ground state (18 atoms, 45 k-points, further k-points of its own for the field's response): 25 s on 16 vCPUs (AMD EPYC).", "pydefect, finite-size charge corrections, 13 runs: 2 to 4 s each on 4 vCPUs, summing to 39 s.", "Its runs, timed or not, include those on the perfect crystal, and the semilocal search for the defect's structures."]}}